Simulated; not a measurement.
{"formula": "PbAc2MgO6", "space_group": "P2_1/c", "property": "relaxed structure and formation energy", "method": {"name": "r²SCAN", "program": "dft", "known_error": "On oxides and halides in our tests, it missed measured formation enthalpies by 0.07 eV per atom and volumes by 1% on average."}, "notes": ["A learned potential took the relaxation's first steps, and DFT finished it. No distortion of lower symmetry was looked for, except any that an order of spins or orbitals brings, so the crystal may be unstable against one.", "The values with spin–orbit coupling rest on a further run, with no atom moved. All the others leave it out. In our tests on four compounds of Pb, formation energies lay 0.12 eV per atom below measured enthalpies on average without the coupling, and 0.03 below with it.", "The hull is built from a list of measured and predicted phases of these elements, in the same method. Most of those were relaxed by a learned potential and then loosely by DFT, which in a few left the potential's cell as it was.", "Without spin–orbit coupling, which lowers free atoms of Tl, Pb, Bi and Po, the cohesive energy is too high.", "A label such as O1 counts that element's sites, in the structure's order.", "The formation energy is relative to fcc Pb, hcp Mg, fcc Ac and O₂ molecules.", "Our list of phases has no other structure of this formula, so none was compared.", "Actinium has no stable isotope, so this crystal is radioactive.", "The gap in r²SCAN is typically 20 to 30% too narrow, by our tests."], "values": {"formation_energy_eV_per_atom": -2.771, "energy_above_hull_meV_per_atom": 0, "cohesive_energy_eV_per_atom": 5.63, "band_gap_eV": 2.62, "gap_is_direct": false, "least_direct_gap_eV": 2.98, "density_g_per_cm3": 9.08, "volume_Å3_per_atom": 14.3, "magnetic_order": "none", "formation_energy_with_spin_orbit_eV_per_atom": -2.743, "band_gap_with_spin_orbit_eV": 2.61, "least_direct_gap_with_spin_orbit_eV": 2.92, "dimensions_of_bonding": 3, "is_polar": false, "nearest_neighbours_Å": {"Mg–O": 2.1, "Pb–O": 2.17, "Ac–O": 2.5}, "neighbours": {"Pb": "6 O at 2.17 Å [PbO₆ octahedron]", "Mg": "6 O (4 at 2.10 and 2 at 2.11 Å) [MgO₆ octahedron]", "Ac": "8 O at 2.50 to 2.96 Å [2 more O at 3.38 to 3.39 Å]", "O1": "1 Mg at 2.10 Å, 1 Pb at 2.17 Å and 2 Ac at 2.50 and 2.63 Å", "O2": "1 Mg at 2.10 Å, 1 Pb at 2.17 Å and 3 Ac (1 at 2.53, 1 at 2.78 and 1 at 2.96 Å)", "O3": "1 Mg at 2.11 Å, 1 Pb at 2.17 Å and 3 Ac (1 at 2.53, 1 at 2.78 and 1 at 2.94 Å)"}, "shortest_distances_of_other_pairs_Å": {"Mg–Ac": 3.42, "Pb–Ac": 3.42}, "lowest_mixture_of_other_formulas": [{"formula": "Pb2Ac2O7", "space_group": "Fd-3m", "share_of_atoms": 0.55, "formation_energy_eV_per_atom": -2.308, "structure_is_by_analogy": true}, {"formula": "Ac2O3", "space_group": "P-3m1", "share_of_atoms": 0.25, "formation_energy_eV_per_atom": -3.6, "structure_is_from": "the Materials Project"}, {"formula": "MgO", "space_group": "Fm-3m", "share_of_atoms": 0.2, "formation_energy_eV_per_atom": -2.973, "structure_is_from": "the Materials Project"}], "energy_above_that_mixture_meV_per_atom": -6}, "structure": {"cell": {"a": 5.84, "b": 5.911, "c": 10.118, "beta": 125.03}, "sites": [["Pb", "2a", 0, 0, 0], ["Mg", "2d", 0.5, 0, 0.5], ["Ac", "4e", 0.2599, 0.0392, 0.7506], ["O", "4e", 0.1691, 0.0252, 0.2547], ["O", "4e", 0.2606, 0.7067, 0.0461], ["O", "4e", 0.3406, 0.2144, 0.0466]], "relaxed_in": "r²SCAN", "before_relaxation": {"source": "a calculated one from the Alexandria database", "space_group": "P2_1/c", "cell": {"a": 5.88, "b": 5.994, "c": 10.204, "beta": 124.96}, "sites": [["Pb", "2a", 0, 0, 0], ["Mg", "2d", 0.5, 0, 0.5], ["Ac", "4e", 0.2619, 0.045, 0.7505], ["O", "4e", 0.1618, 0.0319, 0.2551], ["O", "4e", 0.2615, 0.7032, 0.0504], ["O", "4e", 0.3485, 0.2112, 0.0506]]}}, "notes_on_the_results": {"notes": ["Through its 6 O, Pb shares faces with 2 Ac, edges with 4 Ac, and corners with 6 Mg and 2 Ac. Through its 6 O, Mg shares faces with 2 Ac, edges with 4 Ac, and corners with 6 Pb and 2 Ac. Through its 8 O, Ac shares faces with 1 Pb and 1 Mg, edges with 2 Pb, 2 Mg and 4 Ac, and corners with 1 Pb, 1 Mg and 6 Ac.", "The relaxed crystal is itself among the listed phases, one from our own calculations.", "No moments survive from a start with parallel spins.", "The band gap is indirect, from the zone-boundary point k = (0.5, 0, 0) to Γ. The least direct gap lies at Γ. Here k is in the reciprocal axes of the conventional cell."]}, "run_times": {"relaxation_and_ground_state": ["The learned potential PET-MAD, first guess at the structure, which DFT may not use (20 atoms): 11 s on 4 vCPUs (AMD EPYC).", "r²SCAN single point, 2 runs (20 atoms): 23 s (24 k-points) and 2.3 min (36 k-points, spin-polarised) on 4 vCPUs (Intel Xeon).", "r²SCAN single point (20 atoms, 150 k-points): 23 s on 16 vCPUs (Intel Xeon).", "r²SCAN relaxation (20 atoms, 36 k-points, 7 steps): 40 s on 16 vCPUs (Intel Xeon).", "r²SCAN single point with band energies (20 atoms, 36 k-points, bands at 97 k-points): 18 s on 16 vCPUs (AMD EPYC).", "r²SCAN single point with band energies (20 atoms, 36 k-points, bands at 20 k-points): 57 s on 4 vCPUs (Intel Xeon).", "r²SCAN+SOC single point with band energies (20 atoms, 24 k-points, bands at 14 k-points): 1.9 min on 16 vCPUs (Intel Xeon).", "Together these used 67 vCPU-minutes."]}}